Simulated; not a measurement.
{"material": "amorphous La₀.₆Si₀.₄O₁.₀₃N₀.₄₄ on GaN", "family": "amorphous insulators on GaN and silicon carbide", "design": {"channel": "GaN", "host": "La", "guest": "Si", "share": 0.4, "nitrogen": 0.3}, "what": "one cell of amorphous La₀.₆Si₀.₄O₁.₀₃N₀.₄₄", "formula": "La24N18O41Si16", "method": "Quenched from the melt with the learned potential PET-MAD, which also gave the vibrations, and relaxed with its cell in r²SCAN (our DFT code). The gap with vibrations is from one snapshot, so its difference from the gap at rest is noisy. A gap is at Γ. It passes over one filled level for every 20 anions, and up to as many empty ones that are spread over fewer than ten atoms. The optical permittivity is from r²SCAN in VASP.", "check_against_measurements": {"summary": "Barriers for holes were compared with 18 photoemission values from three groups, mostly of simple oxides on GaN. A change of insulator within one group's values was 0.63 eV off, against 1.03 eV for predicting no change, but among the metal oxides alone it was hardly better than predicting no change. Barriers for electrons failed the same check (1.6 eV off, no better than no change), and oxynitrides, the interface's own dipole and the other properties are unchecked.", "properties": {"barrier for holes": {"bar": "missed, with an error in a change of 0.63 eV, where 0.5 was allowed and predicting no change gives 1.03", "least_change_taken_as_resolved": "0.65 eV"}}, "failed": {"barrier for electrons": "an error in a change of 1.63 eV, against a bar of 0.50 and 1.60 for predicting no change"}}, "known_limit": "Against 12 measured cases on GaN and SiC, ten of this method's conduction edges were within about 0.8 eV, as often high as low. MgO's was about 3 eV too low, and that of an oxide of Al and Ti 1.5 eV too high. So a change in the barrier for electrons between insulators was no better than predicting none.", "caveats": ["By our own rule, a cell is partly crystallised if its cations' strongest Bragg peak is over half a perfect crystal's. Glassy ones have 0.15 to 0.4 of it, and some lie between.", "The hybrid's gaps of these glasses can miss those of real films by about 2 eV either way. Silica's is 9.9 eV against a measured 8.9 (Afanas'ev and Stesmans, 2000), and MgO's barriers on GaN are 2.3 eV for holes and 0.1 for electrons, against a measured 1.2 and 2.8 (Supardan and colleagues, 2019)."], "quench_ps": 13.8, "partly_crystallised": false, "density_g_cm3": 5.044, "optical_permittivity_zz": 4.004, "gap_ev": {"r2scan": 2.766, "hse06": 3.609, "dielectric_dependent_pbe0": 4.343, "dielectric_dependent_pbe0_with_vibrations": 4.481}, "cations": {"La": {"anions_around": 6.5, "median_bond_angstrom": 2.514}, "Si": {"anions_around": 3.938, "median_bond_angstrom": 1.679}}, "largest_force_left_ev_angstrom": 0.049, "structure_from_learned_potential": {"lattice_angstrom": [[11.539, 0.0, 0.0], [0.0, 11.539, 0.0], [0.0, 0.0, 11.539]], "sites_fractional": [["Si", 0.1286, 0.3913, 0.5976], ["Si", 0.3722, 0.4911, 0.5678], ["N", 0.3437, 0.6736, 0.0481], ["La", 0.6395, 0.9498, 0.3037], ["La", 0.3958, 0.2509, 0.4069], ["O", 0.1858, 0.0853, 0.0691], ["Si", 0.8684, 0.0742, 0.4762], ["La", 0.1426, 0.1249, 0.614], ["O", 0.8286, 0.5759, 0.4609], ["O", 0.5895, 0.2146, 0.4805], ["Si", 0.3607, 0.9745, 0.3978], ["N", 0.96, 0.4007, 0.365], ["Si", 0.8803, 0.5058, 0.001], ["La", 0.8573, 0.7783, 0.0474], ["N", 0.9796, 0.1737, 0.4827], ["O", 0.0678, 0.222, 0.2642], ["O", 0.3613, 0.4793, 0.4254], ["Si", 0.9109, 0.4678, 0.4964], ["O", 0.0972, 0.3123, 0.7104], ["N", 0.3319, 0.0553, 0.5215], ["La", 0.5878, 0.7485, 0.5714], ["La", 0.8752, 0.7685, 0.3884], ["Si", 0.0441, 0.2713, 0.3952], ["N", 0.7545, 0.1691, 0.9155], ["O", 0.7097, 0.8517, 0.4573], ["N", 0.1249, 0.4785, 0.2073], ["N", 0.1664, 0.3119, 0.4767], ["O", 0.4377, 0.063, 0.3128], ["La", 0.1676, 0.5372, 0.3972], ["O", 0.7567, 0.5713, 0.024], ["Si", 0.6338, 0.2005, 0.9906], ["N", 0.4275, 0.5056, 0.8822], ["La", 0.0745, 0.5288, 0.821], ["O", 0.484, 0.8435, 0.1514], ["La", 0.848, 0.9402, 0.7161], ["La", 0.8494, 0.2713, 0.7489], ["Si", 0.3128, 0.5885, 0.9237], ["Si", 0.859, 0.0745, 0.9534], ["O", 0.9334, 0.6085, 0.2432], ["La", 0.1376, 0.6709, 0.1015], ["O", 0.6318, 0.1713, 0.1303], ["N", 0.032, 0.5003, 0.5737], ["Si", 0.4298, 0.7928, 0.0288], ["La", 0.4423, 0.4191, 0.0818], ["La", 0.1698, 0.3043, 0.0903], ["La", 0.5656, 0.9447, 0.8457], ["O", 0.3421, 0.2782, 0.2134], ["O", 0.9588, 0.0833, 0.8481], ["O", 0.7621, 0.7965, 0.22], ["O", 0.6901, 0.8329, 0.7332], ["O", 0.2137, 0.4901, 0.9762], ["N", 0.2335, 0.9425, 0.3298], ["N", 0.2226, 0.6722, 0.8374], ["N", 0.1086, 0.9113, 0.6957], ["O", 0.5906, 0.334, 0.9636], ["O", 0.4148, 0.8979, 0.694], ["La", 0.4405, 0.6883, 0.2864], ["La", 0.0499, 0.0197, 0.2082], ["O", 0.3643, 0.9092, 0.9711], ["O", 0.3099, 0.1022, 0.7454], ["Si", 0.9826, 0.4765, 0.2326], ["O", 0.9023, 0.4196, 0.1231], ["N", 0.1269, 0.7707, 0.4894], ["N", 0.5333, 0.0893, 0.6775], ["O", 0.2427, 0.4762, 0.6292], ["Si", 0.6372, 0.1636, 0.6044], ["Si", 0.0614, 0.8755, 0.5654], ["O", 0.6555, 0.2804, 0.69], ["O", 0.8886, 0.4215, 0.8876], ["O", 0.9075, 0.0961, 0.0831], ["O", 0.8328, 0.3785, 0.5709], ["O", 0.6418, 0.5763, 0.6714], ["O", 0.448, 0.8627, 0.4201], ["O", 0.2333, 0.7033, 0.2979], ["N", 0.9782, 0.612, 0.981], ["O", 0.408, 0.6232, 0.5922], ["O", 0.0484, 0.8651, 0.0365], ["La", 0.3885, 0.0915, 0.105], ["La", 0.7957, 0.2353, 0.2373], ["O", 0.6868, 0.3807, 0.3166], ["N", 0.9445, 0.9418, 0.5171], ["O", 0.5369, 0.7624, 0.9379], ["N", 0.813, 0.0597, 0.3405], ["La", 0.163, 0.9572, 0.9098], ["O", 0.4461, 0.3802, 0.6066], ["La", 0.6437, 0.4332, 0.5239], ["La", 0.4432, 0.2772, 0.806], ["Si", 0.4002, 0.036, 0.6523], ["La", 0.7137, 0.5605, 0.2498], ["N", 0.7742, 0.0969, 0.5962], ["O", 0.3375, 0.2628, 0.9798], ["O", 0.8046, 0.9412, 0.9335], ["O", 0.0445, 0.822, 0.2736], ["La", 0.6116, 0.5793, 0.8611], ["O", 0.5922, 0.6253, 0.4037], ["O", 0.524, 0.1204, 0.9426], ["Si", 0.1644, 0.8171, 0.3505], ["La", 0.2734, 0.7558, 0.6677], ["O", 0.5381, 0.5638, 0.168]]}, "structure_after_r2scan": {"lattice_angstrom": [[12.107, 0.416, -0.188], [0.416, 11.335, 0.014], [-0.188, 0.014, 11.272]], "sites_fractional": [["Si", 0.1635, 0.3852, 0.6038], ["Si", 0.3791, 0.5008, 0.5404], ["N", 0.3233, 0.6676, 0.0523], ["La", 0.6502, 0.9788, 0.3357], ["La", 0.4024, 0.2526, 0.394], ["O", 0.1655, 0.0917, 0.0672], ["Si", 0.8944, 0.0782, 0.4837], ["La", 0.197, 0.1174, 0.6038], ["O", 0.8677, 0.6042, 0.4977], ["O", 0.5988, 0.1907, 0.4583], ["Si", 0.3743, 0.973, 0.3843], ["N", 0.9666, 0.4107, 0.3832], ["Si", 0.8773, 0.5067, 0.001], ["La", 0.8488, 0.7893, 0.0557], ["N", 0.0058, 0.1656, 0.4912], ["O", 0.0585, 0.2298, 0.2646], ["O", 0.3562, 0.4897, 0.3964], ["Si", 0.925, 0.4726, 0.522], ["O", 0.1935, 0.302, 0.7187], ["N", 0.3741, 0.0622, 0.5073], ["La", 0.5855, 0.7409, 0.5714], ["La", 0.8816, 0.7803, 0.394], ["Si", 0.0506, 0.2739, 0.4037], ["N", 0.7477, 0.1895, 0.9367], ["O", 0.7223, 0.8605, 0.4919], ["N", 0.1067, 0.4889, 0.2145], ["N", 0.1777, 0.3091, 0.4716], ["O", 0.4312, 0.0586, 0.2862], ["La", 0.1572, 0.5465, 0.4071], ["O", 0.7509, 0.5671, 0.0137], ["Si", 0.6215, 0.2088, 0.995], ["N", 0.4001, 0.5043, 0.8737], ["La", 0.0614, 0.5351, 0.821], ["O", 0.4549, 0.8464, 0.124], ["La", 0.7974, 0.9264, 0.6884], ["La", 0.8372, 0.2637, 0.7559], ["Si", 0.2893, 0.5854, 0.925], ["Si", 0.8343, 0.068, 0.9542], ["O", 0.9132, 0.618, 0.2491], ["La", 0.1263, 0.6729, 0.1069], ["O", 0.6228, 0.2033, 0.1415], ["N", 0.0459, 0.4748, 0.605], ["Si", 0.3902, 0.7883, 0.0114], ["La", 0.4294, 0.4167, 0.0843], ["La", 0.1629, 0.3119, 0.097], ["La", 0.5631, 0.9254, 0.8576], ["O", 0.3292, 0.2848, 0.2077], ["O", 0.9268, 0.069, 0.8485], ["O", 0.7481, 0.8157, 0.2313], ["O", 0.6762, 0.7952, 0.7574], ["O", 0.204, 0.4882, 0.9835], ["N", 0.2415, 0.9417, 0.3484], ["N", 0.1953, 0.6738, 0.8408], ["N", 0.1453, 0.9339, 0.6953], ["O", 0.5658, 0.3398, 0.9501], ["O", 0.4423, 0.8846, 0.6749], ["La", 0.433, 0.689, 0.278], ["La", 0.0431, 0.0252, 0.2192], ["O", 0.3147, 0.9033, 0.9519], ["O", 0.3722, 0.1011, 0.7319], ["Si", 0.9727, 0.4837, 0.2443], ["O", 0.8991, 0.4236, 0.1315], ["N", 0.1424, 0.7707, 0.5089], ["N", 0.5867, 0.0429, 0.6545], ["O", 0.2583, 0.4881, 0.6042], ["Si", 0.6531, 0.154, 0.5908], ["Si", 0.0738, 0.8806, 0.5833], ["O", 0.6519, 0.272, 0.6769], ["O", 0.9023, 0.4129, 0.8936], ["O", 0.8902, 0.0637, 0.087], ["O", 0.8385, 0.3934, 0.5881], ["O", 0.6251, 0.5584, 0.6752], ["O", 0.4689, 0.861, 0.4011], ["O", 0.2366, 0.7021, 0.305], ["N", 0.9615, 0.618, 0.9849], ["O", 0.4083, 0.6337, 0.5705], ["O", 0.0283, 0.8589, 0.0455], ["La", 0.3688, 0.0785, 0.0826], ["La", 0.7992, 0.2377, 0.2226], ["O", 0.716, 0.392, 0.3209], ["N", 0.949, 0.9333, 0.5394], ["O", 0.4795, 0.7502, 0.907], ["N", 0.8401, 0.0602, 0.3428], ["La", 0.1176, 0.9615, 0.9119], ["O", 0.4544, 0.3828, 0.5772], ["La", 0.6513, 0.4258, 0.5186], ["La", 0.4137, 0.2942, 0.8009], ["Si", 0.448, 0.0254, 0.635], ["La", 0.7061, 0.5724, 0.238], ["N", 0.793, 0.1124, 0.5877], ["O", 0.3293, 0.2569, 0.9743], ["O", 0.7708, 0.9443, 0.9262], ["O", 0.0544, 0.8288, 0.2929], ["La", 0.5887, 0.5671, 0.8661], ["O", 0.5955, 0.6174, 0.3999], ["O", 0.5318, 0.1125, 0.9523], ["Si", 0.1744, 0.8188, 0.3682], ["La", 0.2922, 0.7581, 0.6949], ["O", 0.5353, 0.5595, 0.1539]]}, "run_times": ["r²SCAN and HSE06 on the channel's crystal in our DFT code (4 atoms): 11 s on 16 vCPUs (Intel Xeon).", "melt, quench and vibrations of the glass with PET-MAD, 6 runs (99 atoms): 1,996 to 2,167 s each on 4 vCPUs (AMD EPYC).", "r²SCAN relaxation of the glass in our DFT code, 6 runs (99 atoms): 148 to 774 s each on 16 vCPUs (AMD EPYC, Intel Xeon).", "levels of the glass in our DFT code, once with HSE06 and twice with dielectric-dependent PBE0, 6 runs (99 atoms): 191 to 621 s each on 16 vCPUs (AMD EPYC, Intel Xeon).", "melt and quench of the insulator on the channel with PET-MAD, 10 runs (287 atoms): 774 to 1,277 s each on 16 vCPUs (Intel Xeon).", "r²SCAN relaxation of the stack in our DFT code, 10 runs (377 atoms): 603 to 2,594 s each on 16 vCPUs (AMD EPYC, Intel Xeon)."]}